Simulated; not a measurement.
{"formula": "Li4OsH6", "space_group": "R-3c", "property": "Mössbauer parameters", "of": {"nucleus": "189Os"}, "method": {"name": "r²SCAN", "program": "dft", "known_error": "These runs use's own PAW data, which differ from the ground state's."}, "notes": ["The parameters are for atoms at rest. Velocities are for the γ ray of 36.2 keV. The coupling is eQVzz, for the ground level's tabulated quadrupole moment Q of +860 mb (Stone, IAEA, INDC(NDS)-0833, 2021).", "The isomer shift is against a source of ¹⁸⁹Ir, from the density at the nucleus by a straight line that is fitted to the measured shifts of 5 sites. So few sites, none of them in an alloy, make the known error itself unsure, and three of them are complex ions, which we calculated in salts of our own choice. We haven't compared this nucleus's calculated couplings with measured ones.", "Spin–orbit coupling is left out, which can move the gradients at and beside Os. In our tests it moved some heavy elements' by next to nothing, and Bi's in Bi₂Se₃ by over half.", "The remaining notes are on the crystal's structure and ground state.", "The gap in r²SCAN is typically 20 to 30% too narrow, by our tests.", "With spin–orbit coupling a gap in r²SCAN is usually too narrow, so it needn't be nearer the real one than the gap without."], "values": {"sites": {"Os": {"isomer_shift_mm_per_s": 0.36, "quadrupole_coupling_mm_per_s": 1.98, "Vzz_1e21_V_per_m2": 2.78, "asymmetry": 0, "Vzz_axis": "along c"}}}, "structure": {"cell": {"a": 8.201, "c": 10.082}, "sites": [["Li", "6a", 0, 0, 0.25], ["Li", "18e", 0.4022, 0, 0.25], ["Os", "6b", 0, 0, 0], ["H", "36f", 0.0461, 0.1892, 0.4015]], "relaxed_in": "r²SCAN", "starting_structure": "a calculated one from the Materials Project"}, "ground_state": {"method": "r²SCAN", "program": "dft", "energy_above_hull_meV_per_atom": 0, "magnetic_order": "none"}, "notes_on_the_results": {"notes": ["By Löwdin's projections in the DFT code, Os's d orbitals hold 7.65 electrons, and dxy + dx²−y² − (dxz + dyz)/2 − dz² is +0.02, with z along the axis of Vzz. These counts move charge from anions to cations, so they compare only between sites with like neighbours, and to about 0.03 electron. A positive imbalance makes Vzz more positive, but uneven p orbitals, which aren't counted, often outweigh it."]}, "run_times": {"this_property": ["r²SCAN single point with electric field gradients (22 atoms, 256 k-points): 31 s on 4 vCPUs (Intel Xeon).", "r²SCAN single point (22 atoms, 256 k-points): 11 s on 4 vCPUs (AMD EPYC).", "Together these used 2.8 vCPU-minutes."]}}